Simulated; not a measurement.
{"series": "The ions of MoMe₅₋ₙClₙ, in the gas", "what_changes": "the number of Me ligands that Cl replaces, n", "about": "These values are gathered from the members' own records, and the series may have further members that aren't given here. A pair of members is compared in the methods that have both. The methods disagree on it if two put it in opposite orders, each by more than any stated margin, and it's otherwise too close to tell if one is within that margin. Signs are counted likewise. A percentage is null where the mean size is within the margin. Agreement between methods doesn't show that they're right.", "quantities": [{"quantity": "the vertical ionisation energy, in eV", "methods_and_checks": ["Single points in PySCF, in a triple-zeta basis with diffuse functions (quadruple zeta for CCSD(T)), on ωB97X-D3(BJ) structures, with a shared spin–orbit shift and, unless the value is vertical, zero-point energy. A member may never have been made. The check that follows covers only the members that are marked as within it. On 24 measured vertical ionisation energies of transition metals' compounds (d⁰ and d¹⁰ halides and oxides, metallocenes and two carbonyls), ωB97M-V is off by a mean of 0.22 eV (2.3%), which passes the limit of 5% that was set beforehand, as do its trends."], "members": [{"member": "MoMe5", "ωB97M-V": 7.14, "PBE0-D3(BJ)": 7.06, "r²SCAN-D4": 6.94, "B2GP-PLYP-D3(BJ)": 6.98, "CCSD(T)": 7.11}, {"member": "MoMeCl4", "ωB97M-V": 9.08, "PBE0-D3(BJ)": 8.84, "r²SCAN-D4": 8.52, "B2GP-PLYP-D3(BJ)": 8.56, "CCSD(T)": 8.78}, {"member": "MoCl5", "note": "ωB97M-V is 0.39 eV from CCSD(T) for this value, so the main value is unsure. CCSD(T) is unsure, since its triples move it by 0.68 eV for this value.", "ωB97M-V": 9.56, "PBE0-D3(BJ)": 9.25, "r²SCAN-D4": 8.87, "B2GP-PLYP-D3(BJ)": 8.86, "CCSD(T)": 9.17}], "agreement": {"margin": 0.05, "all methods": {"on_each_member's_sign": {"agree": 3, "disagree": 0}, "on_each_pair's_order": {"agree": 3, "disagree": 0}}, "PBE0-D3(BJ) against ωB97M-V": {"on_each_member's_sign": {"agree": 3, "disagree": 0}, "on_each_pair's_order": {"agree": 3, "disagree": 0}, "mean_difference": -0.21, "mean_absolute_difference_as_percent_of_the_mean_size": 2.4, "mean_absolute_difference_in_changes_between_members_as_percent_of_their_mean_size": 9.5}, "r²SCAN-D4 against ωB97M-V": {"on_each_member's_sign": {"agree": 3, "disagree": 0}, "on_each_pair's_order": {"agree": 3, "disagree": 0}, "mean_difference": -0.483, "mean_absolute_difference_as_percent_of_the_mean_size": 5.6, "mean_absolute_difference_in_changes_between_members_as_percent_of_their_mean_size": 20.2}, "B2GP-PLYP-D3(BJ) against ωB97M-V": {"on_each_member's_sign": {"agree": 3, "disagree": 0}, "on_each_pair's_order": {"agree": 3, "disagree": 0}, "mean_difference": -0.46, "mean_absolute_difference_as_percent_of_the_mean_size": 5.4, "mean_absolute_difference_in_changes_between_members_as_percent_of_their_mean_size": 22.3}, "CCSD(T) against ωB97M-V": {"on_each_member's_sign": {"agree": 3, "disagree": 0}, "on_each_pair's_order": {"agree": 3, "disagree": 0}, "mean_difference": -0.24, "mean_absolute_difference_as_percent_of_the_mean_size": 2.8, "mean_absolute_difference_in_changes_between_members_as_percent_of_their_mean_size": 14.9}}}, {"quantity": "the adiabatic ionisation energy, in eV", "methods_and_checks": ["Single points in PySCF, in a triple-zeta basis with diffuse functions (quadruple zeta for CCSD(T)), on ωB97X-D3(BJ) structures, with a shared spin–orbit shift and, unless the value is vertical, zero-point energy. A member may never have been made. Each ion has the lowest form that any start reached. Other isomers weren't searched for, and may lie lower. The check that follows covers only the members that are marked as within it. On 23 measured adiabatic ionisation energies of transition metals' compounds (small oxides, carbonyls, Cp compounds and three monofluorides), ωB97M-V is off by a mean of 0.22 eV (2.9%), which passes the limit of 5% that was set beforehand, as do its trends."], "members": [{"member": "MoMe5", "note": "MoMe5⁺ has 1 new Mo–H contact at a bonding distance (2.04 Å) and 1 new C–C contact at a bonding distance (1.53 Å). So this value isn't comparable with an intact ion's.", "ωB97M-V": 6.43, "PBE0-D3(BJ)": 6.39, "r²SCAN-D4": 6.54, "B2GP-PLYP-D3(BJ)": 6.63, "CCSD(T)": 6.7}, {"member": "MoMeCl4", "note": "MoMeCl4⁺ has 1 stretched or broken Mo–C bond (3.36 Å) and 1 new C–Cl contact at a bonding distance (1.82 Å). So this value isn't comparable with an intact ion's.", "ωB97M-V": 7.97, "PBE0-D3(BJ)": 8.02, "r²SCAN-D4": 8.22, "B2GP-PLYP-D3(BJ)": 8.2, "CCSD(T)": 8.19}, {"member": "MoCl5", "ωB97M-V": 9.47, "PBE0-D3(BJ)": 9.17, "r²SCAN-D4": 8.88, "B2GP-PLYP-D3(BJ)": 8.88, "CCSD(T)": 9.16}], "agreement": {"margin": 0.05, "all methods": {"on_each_member's_sign": {"agree": 3, "disagree": 0}, "on_each_pair's_order": {"agree": 3, "disagree": 0}}, "PBE0-D3(BJ) against ωB97M-V": {"on_each_member's_sign": {"agree": 3, "disagree": 0}, "on_each_pair's_order": {"agree": 3, "disagree": 0}, "mean_difference": -0.0967, "mean_absolute_difference_as_percent_of_the_mean_size": 1.6, "mean_absolute_difference_in_changes_between_members_as_percent_of_their_mean_size": 11.5}, "r²SCAN-D4 against ωB97M-V": {"on_each_member's_sign": {"agree": 3, "disagree": 0}, "on_each_pair's_order": {"agree": 3, "disagree": 0}, "mean_difference": -0.0767, "mean_absolute_difference_as_percent_of_the_mean_size": 4.0, "mean_absolute_difference_in_changes_between_members_as_percent_of_their_mean_size": 27.6}, "B2GP-PLYP-D3(BJ) against ωB97M-V": {"on_each_member's_sign": {"agree": 3, "disagree": 0}, "on_each_pair's_order": {"agree": 3, "disagree": 0}, "mean_difference": -0.0533, "mean_absolute_difference_as_percent_of_the_mean_size": 4.3, "mean_absolute_difference_in_changes_between_members_as_percent_of_their_mean_size": 27.0}, "CCSD(T) against ωB97M-V": {"on_each_member's_sign": {"agree": 3, "disagree": 0}, "on_each_pair's_order": {"agree": 3, "disagree": 0}, "mean_difference": 0.06, "mean_absolute_difference_as_percent_of_the_mean_size": 3.4, "mean_absolute_difference_in_changes_between_members_as_percent_of_their_mean_size": 19.1}}}, {"quantity": "the adiabatic electron affinity, in eV", "methods_and_checks": ["Single points in PySCF, in a triple-zeta basis with diffuse functions (quadruple zeta for CCSD(T)), on ωB97X-D3(BJ) structures, with a shared spin–orbit shift and, unless the value is vertical, zero-point energy. A member may never have been made. Each ion has the lowest form that any start reached. Other isomers weren't searched for, and may lie lower. The check that follows covers only the members that are marked as within it. On 36 measured adiabatic electron affinities of transition metals' compounds (mostly oxides and carbonyls, with only two halides), ωB97M-V is off by a mean of 0.20 eV (9.8%), which passes the limit of 12% that was set beforehand, as do its trends."], "members": [{"member": "MoMe5", "ωB97M-V": 1.29, "PBE0-D3(BJ)": 1.07, "r²SCAN-D4": 0.97, "B2GP-PLYP-D3(BJ)": 1.03, "CCSD(T)": 1.19}, {"member": "MoMeCl4", "ωB97M-V": 3.88, "PBE0-D3(BJ)": 3.63, "r²SCAN-D4": 3.46, "B2GP-PLYP-D3(BJ)": 3.55, "CCSD(T)": 3.72}, {"member": "MoCl5", "ωB97M-V": 4.39, "PBE0-D3(BJ)": 4.1, "r²SCAN-D4": 3.89, "B2GP-PLYP-D3(BJ)": 3.98, "CCSD(T)": 4.2}], "agreement": {"margin": 0.05, "all methods": {"on_each_member's_sign": {"agree": 3, "disagree": 0}, "on_each_pair's_order": {"agree": 3, "disagree": 0}}, "PBE0-D3(BJ) against ωB97M-V": {"on_each_member's_sign": {"agree": 3, "disagree": 0}, "on_each_pair's_order": {"agree": 3, "disagree": 0}, "mean_difference": -0.253, "mean_absolute_difference_as_percent_of_the_mean_size": 7.9, "mean_absolute_difference_in_changes_between_members_as_percent_of_their_mean_size": 2.3}, "r²SCAN-D4 against ωB97M-V": {"on_each_member's_sign": {"agree": 3, "disagree": 0}, "on_each_pair's_order": {"agree": 3, "disagree": 0}, "mean_difference": -0.413, "mean_absolute_difference_as_percent_of_the_mean_size": 13.0, "mean_absolute_difference_in_changes_between_members_as_percent_of_their_mean_size": 5.8}, "B2GP-PLYP-D3(BJ) against ωB97M-V": {"on_each_member's_sign": {"agree": 3, "disagree": 0}, "on_each_pair's_order": {"agree": 3, "disagree": 0}, "mean_difference": -0.333, "mean_absolute_difference_as_percent_of_the_mean_size": 10.5, "mean_absolute_difference_in_changes_between_members_as_percent_of_their_mean_size": 4.8}, "CCSD(T) against ωB97M-V": {"on_each_member's_sign": {"agree": 3, "disagree": 0}, "on_each_pair's_order": {"agree": 3, "disagree": 0}, "mean_difference": -0.15, "mean_absolute_difference_as_percent_of_the_mean_size": 4.7, "mean_absolute_difference_in_changes_between_members_as_percent_of_their_mean_size": 2.9}}}, {"quantity": "the peak of the total cross section for ionisation by electrons, in Å²", "methods_and_checks": ["The binary-encounter-Bethe (BEB) model, on PySCF's Hartree–Fock orbitals with its threshold moved to DFT's ionisation energy, or on G₀W₀'s levels from ωB97X-D3(BJ). Both have core potentials beyond Ne. On 1 measured peak cross section of a transition metal's compound, BEB on Hartree–Fock's levels is off by 0.30 Å² (2.0%), but that is too few to judge."], "members": [{"member": "MoMe5", "BEB on Hartree–Fock's levels": 20.7, "BEB on G₀W₀'s levels": 24.0}, {"member": "MoMeCl4", "BEB on Hartree–Fock's levels": 18.7, "BEB on G₀W₀'s levels": 22.1}, {"member": "MoCl5", "BEB on Hartree–Fock's levels": 18.4, "BEB on G₀W₀'s levels": 21.9}], "agreement": {"BEB on G₀W₀'s levels against BEB on Hartree–Fock's levels": {"on_each_member's_sign": {"agree": 3, "disagree": 0}, "on_each_pair's_order": {"agree": 3, "disagree": 0}, "mean_difference": 3.4, "mean_absolute_difference_as_percent_of_the_mean_size": 17.6, "mean_absolute_difference_in_changes_between_members_as_percent_of_their_mean_size": 8.7}}}, {"quantity": "the mean static electronic polarisability, in Å³", "methods_and_checks": ["ωB97M-V without its VV10 term, in PySCF, with all electrons in x2c-TZVPPall and diffuse functions. The polarisability is the electronic part alone, from the dipole in small static fields. The check that follows covers only the members that are marked as within it. On 16 measured polarisabilities (of hydrides, halides, three metallocenes and OsO4), ωB97M-V is off by a mean of 0.31 Å³ (3.6%), which passes the limit of 6% that was set beforehand, as do its trends."], "members": [{"member": "MoMe5", "ωB97M-V": 17.7}, {"member": "MoMeCl4", "ωB97M-V": 17.8}, {"member": "MoCl5", "ωB97M-V": 18.4}]}]}